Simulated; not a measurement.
{"formula": "BiIn2GaS6", "space_group": "P2_1/m", "property": "dielectric response", "method": {"name": "r²SCAN perturbation theory for the field, and r²SCAN+rVV10 finite displacements for the vibrations, at 0 K", "program": "dft", "known_error": "In our tests of r²SCAN on salts of Pb or Bi, without spin–orbit coupling, the static permittivity was typically 17% from the measured one and up to 68% (12 crystals), and no electronic permittivity under 10 was compared with a measurement."}, "notes": ["The indices and the reflectance, at normal incidence, hold well below the gap and above the vibrations, and the polarisability is by Clausius and Mossotti's relation. A single permittivity is a mean over directions, and the single index and the reflectance follow from the mean electronic permittivity. The principal indices are listed lowest first, and the birefringence is their spread.", "Tensors have x along a and y in the plane of a and b, and a Born tensor is that of the atom at its site's listed position, with a row for each direction of the field. An element's sites are numbered in the structure's order.", "The listed frequencies are harmonic, at Γ and transverse, with each degenerate set given once. Stability away from Γ wasn't calculated.", "The remaining notes are on the crystal's structure and ground state.", "Without spin–orbit coupling, the gap in r²SCAN+rVV10 of a compound of Pb, Bi or Po can be far wider than the real one, as it is in PbTe and Bi₂Te₃.", "With spin–orbit coupling a gap in r²SCAN+rVV10 is usually too narrow, so it needn't be nearer the real one than the gap without."], "values": {"static_permittivity": 18.7, "electronic_permittivity": 7.18, "ionic_permittivity": 11.5, "refractive_index": 2.68, "principal_refractive_indices": [2.575, 2.639, 2.817], "birefringence": 0.242, "reflectance_below_the_gap": 0.208, "electronic_polarisability_Å3_per_formula_unit": 37.4, "static_permittivity_tensor": [[18.3, 0, 0.8], [0, 24.8, 0], [0.8, 0, 12.9]], "electronic_permittivity_tensor": [[6.92, 0, 0.11], [0, 7.94, 0], [0.11, 0, 6.67]], "born_charges_e": [{"site": "Bi", "mean": 4.17, "tensor": [[4.42, 0, 0.26], [0, 5.59, 0], [-0.1, 0, 2.5]]}, {"site": "In1", "mean": 3.76, "tensor": [[3.56, 0, 0.72], [0, 4.08, 0], [1.32, 0, 3.63]]}, {"site": "In2", "mean": 3.54, "tensor": [[3.0, 0, -0.86], [0, 4.01, 0], [-0.32, 0, 3.6]]}, {"site": "Ga", "mean": 2.66, "tensor": [[1.44, 0, 0.18], [0, 2.95, 0], [-0.8, 0, 3.59]]}, {"site": "S1", "mean": -2.18, "tensor": [[-1.44, 0, -0.48], [0, -3.61, 0], [-0.62, 0, -1.48]]}, {"site": "S2", "mean": -1.92, "tensor": [[-1.0, 0, 0.19], [0, -2.7, 0], [0.15, 0, -2.07]]}, {"site": "S3", "mean": -2.3, "tensor": [[-2.75, 0, 0.08], [0, -2.05, 0], [0.05, 0, -2.12]]}, {"site": "S4", "mean": -2.13, "tensor": [[-1.11, 0, 0.13], [0, -2.07, 0], [0.33, 0, -3.21]]}, {"site": "S5", "mean": -2.85, "tensor": [[-3.5, 0, 0.02], [0, -3.03, 0], [0.04, 0, -2.01]]}, {"site": "S6", "mean": -2.75, "tensor": [[-2.63, 0, -0.24], [0, -3.16, 0], [-0.05, 0, -2.44]]}], "infrared_active_frequencies_cm-1": [42, 44, 67, 67, 76, 90, 95, 117, 134, 139, 178, 199, 212, 216, 219, 224, 227, 236, 261, 264, 271, 285, 298, 305, 316, 339, 400], "permittivity_that_each_adds": [0.81, 0.32, 0.07, 1.4, 0.19, 0.48, 0.08, 0.02, 0.09, 3.05, 0.29, 1.18, 0.64, 0.75, 0.46, 0.2, 0.21, 0.51, 0.19, 0.06, 0.06, 0.04, 0.02, 0.17, 0.01, 0.1, 0.11], "other_optical_frequencies_cm-1": [38, 41, 56, 63, 65, 67, 73, 83, 98, 106, 123, 158, 186, 196, 197, 208, 221, 230, 232, 239, 254, 274, 275, 277, 297, 304, 306, 320, 330, 393], "highest_polar_longitudinal_frequency_cm-1": 414}, "structure": {"cell": {"a": 11.186, "b": 3.8, "c": 12.283, "beta": 116.81}, "sites": [["Bi", "2e", 0.0936, 0.25, 0.388], ["In", "2e", 0.2401, 0.25, 0.7764], ["In", "2e", 0.4498, 0.25, 0.3563], ["Ga", "2e", 0.6666, 0.25, 0.9058], ["S", "2e", 0.0109, 0.25, 0.7803], ["S", "2e", 0.2381, 0.25, 0.1309], ["S", "2e", 0.4584, 0.25, 0.7336], ["S", "2e", 0.6418, 0.25, 0.0769], ["S", "2e", 0.656, 0.25, 0.5688], ["S", "2e", 0.8593, 0.25, 0.396]], "relaxed_in": "r²SCAN+rVV10", "starting_structure": "a calculated one from the Materials Project"}, "ground_state": {"method": "r²SCAN+rVV10", "program": "dft", "energy_above_hull_meV_per_atom": 0, "magnetic_order": "none"}, "notes_on_the_results": {"notes": ["Light that passes straight through the layers has indices of 2.575 and 2.817, which differ by 0.242.", "For a field straight across the layers the static permittivity is 17.8. Of the 11.5 that the ions add to the mean permittivity, 3.05 comes from the vibration at 139 cm⁻¹ (kinetic energy 87% S), 1.40 from that at 67 cm⁻¹ (33% Ga, 28% Bi, 25% S and 14% In) and 1.18 from that at 199 cm⁻¹ (81% S and 13% In). The lowest vibration that adds 0.1 or more is at 42 cm⁻¹ (44% Bi, 28% In and 19% S), and adds 0.81. The polar vibrations' mean frequency, weighted by what each adds and taken over inverse squares, is 93 cm⁻¹.", "The lowest optical vibration's kinetic energy is 92% Bi, and the highest one's 76% S and 23% Ga.", "The structure's symmetry forbids piezoelectricity."]}, "run_times": {"this_property": ["r²SCAN+rVV10 finite-difference Γ-point phonons with their ground state (20 atoms, 40 k-points): 4.5 min on 16 vCPUs (AMD EPYC).", "r²SCAN DFPT permittivity and Born charges with their ground state (20 atoms, 40 k-points, further k-points of its own for the field's response): 4.7 min on 4 vCPUs (Intel Xeon 6975P-C).", "Together these used 91 vCPU-minutes."]}}